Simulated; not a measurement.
{"formula": "Tl3BeCl5", "space_group": "I4/mcm", "property": "spin–orbit splittings at the band edges", "method": {"name": "r²SCAN with spin–orbit coupling", "program": "dft", "known_error": "In our tests on 11 semiconductors with no atom heavier than tellurium, r²SCAN's split-off energies were typically 5% under the measured ones (in Carrier and Wei, arXiv:cond-mat/0403409), while its gaps are usually too narrow, and its spin splittings have had only one test against measurement (Sakano et al., arXiv:1205.3005)."}, "notes": ["The bands, and so the gap, were made self-consistent with spin–orbit coupling, with no atom moved.", "The crystal has an inversion, which with time reversal keeps every level twofold, so no band's spins are split.", "Coordinates of k are in the reciprocal axes of the conventional cell.", "The remaining notes are on the crystal's structure and ground state.", "Without spin–orbit coupling, the gap in r²SCAN+rVV10 of a halide of Tl or Pb is typically about 10% too narrow.", "With spin–orbit coupling a gap in r²SCAN+rVV10 is usually too narrow, so it needn't be nearer the real one than the gap without."], "structure": {"cell": {"a": 8.385, "c": 13.364}, "sites": [["Tl", "4a", 0, 0, 0.25], ["Tl", "8h", 0.1619, 0.6619, 0], ["Be", "4b", 0, 0.5, 0.25], ["Cl", "4c", 0, 0, 0], ["Cl", "16l", 0.1387, 0.6387, 0.3386]], "relaxed_in": "r²SCAN+rVV10", "starting_structure": "a calculated one from the Alexandria database"}, "values": {"r²SCAN_gap_without_the_coupling_eV": 3.96, "r²SCAN_gap_with_the_coupling_eV": 3.65, "valence_top_at": "zone-boundary point k = (0, 0, 1)", "conduction_bottom_at": "zone-boundary point k = (0.5, 0.5, 0)", "valence_spin_splitting_meV": 0, "valence_spin_splitting_coefficient_α_eV_Å": 0, "conduction_spin_splitting_meV": 0, "conduction_spin_splitting_coefficient_α_eV_Å": 0}, "ground_state": {"method": "r²SCAN+rVV10", "program": "dft", "energy_above_hull_meV_per_atom": 0, "magnetic_order": "none"}, "notes_on_the_results": {"notes": ["Without the coupling, neither edge is a threefold level that lies clear of the other bands, so no split-off energy is given."]}, "run_times": {"this_property": ["r²SCAN single point, 2 runs (18 atoms): 7 s (3×3×3 k-mesh) and 18 s (5×5×5 k-mesh) on 4 vCPUs (Intel Xeon).", "r²SCAN single point with band energies, 2 runs (18 atoms, 3×3×3 k-mesh): 8 s (bands at 37 k-points) and 15 s (bands at 30 k-points) on 16 vCPUs (Intel Xeon).", "r²SCAN single point with band energies (18 atoms, 3×3×3 k-mesh, bands at 6 k-points): 14 s on 4 vCPUs (Intel Xeon).", "r²SCAN+SOC single point with band energies (18 atoms, 3×3×3 k-mesh, with a search for the band edges over many further k-points): 7 s on 16 vCPUs (AMD EPYC).", "Together these used 11 vCPU-minutes."]}}